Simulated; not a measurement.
{"formula": "ScSi2", "space_group": "Cmcm", "property": "optical response and colour of a metal", "method": {"name": "r²SCAN", "program": "dft", "known_error": "In our tests on 21 metals, its reflectance near 633 nm missed the measured one by 4 percentage points in the median, but by 19 to 28 in copper, TiN and AuAl₂, and in an earlier test by 38 in VN."}, "notes": ["The spectrum is that of independent particles, without local fields or spin–orbit coupling. The free electrons' damping isn't calculated, but taken as 0.1 eV. The transitions between bands are smeared by 0.1 eV, and their lifetimes, which would smooth peaks and dips, are left out.", "A reflectance is a flat surface's at normal incidence, and the colour is that of its mirror reflection in daylight. They and ε are means over polarisations. The film is free-standing and has that mean ε, and the sunlight is AM1.5G. The sphere is far smaller than the wavelength, and a value for a range is a mean over photon energy. The dip is the lowest clear local minimum from 390 to 750 nm, and its place is only rough.", "The lowest plasmon is taken as the first energy at which ε₁ rises through zero with an ε₂ under 2, or under 5 if that zero is sharp. The strongest peak of energy loss can lie far higher. Over 8 eV ε₁ often grazes zero, so the plasmon can be many eV wide, and another zero could have counted. Its energy hasn't been tested against measurement."], "structure": {"cell": {"a": 3.742, "b": 14.718, "c": 3.668}, "sites": [["Sc", "4c", 0, 0.1031, 0.25], ["Si", "4c", 0, 0.4495, 0.25], ["Si", "4c", 0, 0.7492, 0.25]], "relaxed_in": "r²SCAN", "starting_structure": "a calculated one from the Open Quantum Materials Database"}, "values": {"unscreened_plasma_energy_of_free_electrons_eV": 5.49, "least_unscreened_plasma_energy_over_polarisations_eV": 4.29, "polarisation_of_plasmon_and_onset": "along c", "lowest_plasmon_eV": 17.12, "interband_onset_eV": null, "reflectance_percent": {"450 nm": 47, "550 nm": 52, "633 nm": 55, "650 nm": 56}, "permittivity_at_633_nm": {"ε1": -0.73, "ε2": 21}, "dip_in_reflectance": {"wavelength_nm": 440, "reflectance_percent": 47}, "interband_ε2": {"0.5 eV": 51, "0.75 eV": 34, "1 eV": 29, "1.25 eV": 18, "1.5 eV": 18, "2 eV": 20, "3 eV": 17, "5 eV": 12}, "plasmonic_quality_−ε1/ε2_at_633_nm": 0.04, "colour_CIELAB": {"L*": 77, "a*": 1, "b*": 4, "C*": 5}, "sunlight_absorbed_by_an_opaque_piece_percent": 41, "daylight_through_a_10_nm_film_percent": 25, "width_of_hyperbolic_range_eV": 0.0, "absorption_of_a_small_sphere_in_water_um2_per_um3": {"400 to 700 nm": 14, "700 to 1350 nm": 6.0}, "mean_interband_ε2_from_800_to_2500_nm": 28}, "ground_state": {"method": "r²SCAN", "program": "dft", "energy_above_hull_meV_per_atom": 73, "magnetic_order": "none"}, "notes_on_the_results": {"notes": ["The free electrons' plasma energy is 5.49 eV (5.6 along a, 4.3 along b and 6.4 along c). The plasmon is given for light polarised along c, where the crystal conducts best. That polarisation's ε₁ first rises through zero at 2.35 eV, but with an ε₂ of 14 that is too damped to count as a plasmon. The lowest zero that is sharp, or has little loss, is the plasmon at 17.12 eV.", "Up to 8 eV, the mean ε₂ of the transitions between bands has a local peak of 22 at 1.8 eV. For light polarised along c, the ε₂ of the transitions between bands is already over 1 at 0.3 eV, the lowest energy that is looked at, so no onset is given. A clear window, in which it stays under 1 just above the plasmon, is looked for only where the plasmon lies under 5 eV.", "At 633 nm, by axis, ε is −0.90 + 21i along a, 2.5 + 24i along b and −3.8 + 18i along c.", "The absorption of a small sphere of it in water has no strong, clear peak between 0.5 and 5 eV, but rises to 43 μm² per μm³ by 5 eV. The sphere's plasmon needs ε₁ near −3.5 and a small ε₂.", "From 1.39 eV to 2.66 eV, ε₁ is negative for one polarisation and positive for another, and that is the widest of several such stretches. But to count as hyperbolic it has to be larger in size than ε₂ in both, and no such range is 0.05 eV wide. Within that stretch it comes nearest at 1.48 eV, where ε is 1.7 + 18i along a, 5.4 + 18i along b and −5.6 + 18i along c."]}, "run_times": {"this_property": ["r²SCAN single point with independent-particle optics (6 atoms, 576 k-points, 288-point k-mesh for the optics, 61 bands, k·p interpolation between the k-points): 43 s on 4 vCPUs (AMD EPYC)."]}}